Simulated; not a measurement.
{"formula": "Ge3Si13", "space_group": "P1", "property": "orbital make-up of the electronic states", "method": {"name": "r²SCAN, with Löwdin's projections of the states", "program": "our DFT code", "known_error": "In our tests on 61 crystals, our DFT code and VASP agreed within 0.05 eV on a centre and 1 point on a share nine times in ten, but another choice of orbitals often changes a share by 10 to 60% of itself, and typically moves a centre by 0.1 eV, or by 0.3 for an early metal's d and 0.7 for a metal's p."}, "notes": ["Our DFT code projects the states on free atoms' orbitals, made orthogonal by Löwdin's method, and our own script averages over energy, so counts and shares are approximate.", "A shell's centre is the mean energy of the middle 80% of its filled states, over all its element's atoms, and its marks are the means around their 10% and 90% points. Its count includes its share of the bonds, so a formally empty shell has one too.", "Energies are from the valence-band top, and states are counted down to −17 eV. A shell may have gaps between its marks, so its centre is a mean and needn't be a level. Weight in a distant band can pull a mark far out, and the centre too.", "The shares of the highest filled and the lowest empty state are means over any states that are degenerate with them. Those within 0.3 eV can differ, since a flatter band nearby can outweigh that state.", "The rest of the states lies in shells that aren't named, such as most elements' outer s, or in no orbital, as between the atoms."], "values": {"filled_shells": {"Ge 4s": {"electrons_per_atom": 1.3, "centre_eV": -9.29, "lower_mark_eV": -11.8, "upper_mark_eV": -5.0}, "Ge 4p": {"electrons_per_atom": 2.8, "centre_eV": -3.56, "lower_mark_eV": -8.6, "upper_mark_eV": -1.2}, "Si 3p": {"electrons_per_atom": 2.8, "centre_eV": -3.74, "lower_mark_eV": -8.7, "upper_mark_eV": -1.3}}, "shares_within_0.3_eV_of_the_valence_band_top_percent": {"Si 3p": 74, "Ge 4p": 22, "the rest": 4}, "shares_within_0.3_eV_of_the_conduction_band_bottom_percent": {"Si 3p": 48, "Ge 4p": 9, "Ge 4s": 7, "the rest": 36}, "shares_of_the_highest_filled_state_percent": {"Si 3p": 74, "Ge 4p": 22, "the rest": 4}, "shares_of_the_lowest_empty_state_percent": {"Si 3p": 48, "Ge 4p": 9, "Ge 4s": 8, "the rest": 36}}, "structure": {"cell": {"a": 6.714, "b": 10.254, "c": 10.255, "alpha": 81.78, "beta": 70.9, "gamma": 83.74}, "sites": [["Ge", "1a", 0, 0, 0], ["Ge", "1a", 0.0008, 0.3736, 0.8759], ["Ge", "1a", 0.3724, 0.6059, 0.046], ["Ge", "1a", 0.5001, 0.8155, 0.062], ["Ge", "1a", 0.8728, 0.6736, 0.3581], ["Ge", "1a", 0.8739, 0.5506, 0.7305], ["Si", "1a", 0.0004, 0.2499, 0.2506], ["Si", "1a", -0.0003, 0.8787, 0.3754], ["Si", "1a", 0.0002, 0.755, 0.7478], ["Si", "1a", 0.0025, 0.498, 0.4966], ["Si", "1a", 0.3723, 0.8614, 0.2995], ["Si", "1a", 0.3725, 0.7369, 0.6708], ["Si", "1a", 0.3736, 0.1109, 0.5464], ["Si", "1a", 0.3746, 0.2329, 0.1717], ["Si", "1a", 0.3747, 0.4839, 0.4215], ["Si", "1a", 0.378, 0.9884, 0.9176], ["Si", "1a", 0.3794, 0.3597, 0.7941], ["Si", "1a", 0.4931, 0.6882, 0.4384], ["Si", "1a", 0.4962, 0.5636, 0.8082], ["Si", "1a", 0.499, 0.0631, 0.3134], ["Si", "1a", 0.5004, 0.1896, 0.9363], ["Si", "1a", 0.5008, 0.3127, 0.5613], ["Si", "1a", 0.5001, 0.4338, 0.1894], ["Si", "1a", 0.5002, 0.9393, 0.6854], ["Si", "1a", 0.8718, 0.1713, 0.857], ["Si", "1a", 0.8725, 0.0487, 0.2369], ["Si", "1a", 0.8722, 0.4203, 0.1126], ["Si", "1a", 0.8739, 0.9249, 0.6084], ["Si", "1a", 0.8748, 0.2968, 0.4835], ["Si", "1a", 0.8776, 0.7947, 0.982], ["Si", "1a", 0.9948, 0.6234, 0.1228], ["Si", "1a", 0.9994, 0.1264, 0.6239]], "relaxed_in": "r²SCAN", "starting_structure": "a calculated one from the Open Quantum Materials Database"}, "ground_state": {"method": "r²SCAN", "program": "our DFT code", "energy_above_hull_meV_per_atom": 5, "magnetic_order": "none"}, "notes_on_the_results": {"notes": ["The remaining notes are on the crystal's structure and ground state.", "At its size, the gap in r²SCAN is typically 20 to 40% too narrow, by our tests, and can be under half the real one."]}, "run_times": {"this_property": ["Our DFT code, r²SCAN single point with density of states (32 atoms, 45 k-points, 324-point k-mesh for the density of states): 3.8 min on 16 vCPUs (AMD EPYC)."]}}